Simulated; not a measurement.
{"material": "Ni₃Sn with Zn on 9 of 18 Ni sites and Bi on 3 of 6 Sn sites", "family": "alloyed compounds of solder joints and wire bonds", "design": {"compound": "Ni3Sn", "pad_additive": "Zn", "pad_percent": 50, "solder_additive": "Bi", "solder_percent": 50}, "formula": "Ni3Zn3SnBi", "started_from": "a measured structure of the plain compound (Lyubimtsev et al., Journal of Alloys and Compounds 340, 167, 2002; Crystallography Open Database 1534846)", "space_group_of_that_start": "P6_3/mmc", "method": "r²SCAN, at 0 K, with the cell and atoms relaxed and without spin–orbit coupling", "check_against_measurements": {"summary": "For plain compounds the change of volume passed its check against diffraction, where differences between two missed by 1.6 percentage points (root mean square, 106 crystals), or 2.1 for those of Fe and Co (19). So did an additive's effect on it in alloys without Fe or Co, missing by 0.8 in 10 series. The heat was compared with calorimetry on 52 crystals, and on 11 additions, whose effects it missed by 3.7 kJ for each mole of atoms, against a bar of 2.5, and the energy above rivals is unchecked.", "properties": {"change of volume": {"bar": "missed, with an error in an additive's effect of 1.01 percentage points in alloys with Fe or Co, the only ones that missed, against a bar of 1 and 1.7 for predicting no change", "least_change_taken_as_resolved": "2.2 percentage points"}, "heat of reaction": {"bar": "missed, with an error in a change of 11 kJ for each mole of atoms, against a bar of 8 and 27 for predicting no change", "least_change_taken_as_resolved": "11.1 kJ/mol of atoms"}}}, "warnings": "The compound is in the lowest of the ordered structures that were tried, which isn't always the one that is known, and it may form only when hot or under pressure. Most measured compounds of Cu, Ni, Fe and Co give out more heat than is calculated, so a positive heat needn't mean that one doesn't form. The rivals are the elements and a list of binary compounds, calculated in the same way, with no solid solutions or ternary compounds. Phonons aren't tested.", "volume_change_on_forming_from_the_solid_elements_percent": -9.3, "heat_of_formation_kJ_per_mole_of_atoms": -2.33, "energy_above_its_rivals_kJ_per_mole_of_atoms": 18.04, "rivals_lowest_mixture_by_shares_of_the_atoms": {"Bi": 0.125, "Ni2Zn11": 0.181, "NiSn": 0.25, "NiZn": 0.444}, "largest_move_of_an_atom_on_relaxing_angstrom": 1.28, "largest_strain_of_the_cells_shape_percent": 10.6, "passes_the_test_of_stability": false, "test_of_stability": "On relaxing, no atom moves by over 0.6 Å and the cell's shape strains by at most 12%. The crystal also lies at most 5 kJ for each mole of atoms above its rivals, or, if the compound without additives already lies above its own rivals, at most 5 kJ more than that.", "volume_cubic_angstrom_per_atom": 15.788, "density_g_per_cm3": 9.202, "structure_before_relaxing": {"cell_angstrom": [[7.2463, 0.0, 0.0], [0.632, 7.2187, 0.0], [0.632, 0.5791, 7.1954]], "symbols": ["Ni", "Ni", "Ni", "Ni", "Ni", "Zn", "Bi", "Sn", "Zn", "Zn", "Zn", "Ni", "Zn", "Ni", "Sn", "Bi", "Ni", "Ni", "Zn", "Zn", "Zn", "Zn", "Sn", "Bi"], "fractional_positions": [[0.0892, 0.25, 0.4108], [0.9108, 0.75, 0.5892], [0.25587, 0.57747, 0.41667], [0.74413, 0.42253, 0.58333], [0.91667, 0.07747, 0.75587], [0.08333, 0.92253, 0.24413], [0.25, 0.91667, 0.58333], [0.75, 0.08333, 0.41667], [0.75587, 0.91667, 0.07747], [0.57747, 0.41667, 0.25587], [0.92253, 0.24413, 0.08333], [0.4108, 0.0892, 0.25], [0.58333, 0.74413, 0.42253], [0.75, 0.5892, 0.9108], [0.91667, 0.58333, 0.25], [0.41667, 0.75, 0.08333], [0.42253, 0.58333, 0.74413], [0.24413, 0.08333, 0.92253], [0.5892, 0.9108, 0.75], [0.07747, 0.75587, 0.91667], [0.25, 0.4108, 0.0892], [0.41667, 0.25587, 0.57747], [0.58333, 0.25, 0.91667], [0.08333, 0.41667, 0.75]]}, "structure_after_relaxing": {"cell_angstrom": [[7.487, -0.549, -0.0943], [0.1283, 6.8436, -0.3125], [0.5522, 0.1743, 7.3684]], "symbols": ["Ni", "Ni", "Ni", "Ni", "Ni", "Zn", "Bi", "Sn", "Zn", "Zn", "Zn", "Ni", "Zn", "Ni", "Sn", "Bi", "Ni", "Ni", "Zn", "Zn", "Zn", "Zn", "Sn", "Bi"], "fractional_positions": [[0.0201, 0.29972, 0.39645], [0.95291, 0.79538, 0.54756], [0.23591, 0.61611, 0.39858], [0.73383, 0.45237, 0.57896], [0.83198, 0.12757, 0.78574], [0.11562, 0.97022, 0.28048], [0.27872, 0.93503, 0.62884], [0.75331, 0.07132, 0.45821], [0.676, 0.98292, 0.05237], [0.64287, 0.33788, 0.21338], [0.97534, 0.21735, 0.06614], [0.45905, 0.01698, 0.30038], [0.57158, 0.6989, 0.42151], [0.80202, 0.50493, 0.94946], [0.92251, 0.60516, 0.25308], [0.37491, 0.71432, 0.05968], [0.41449, 0.59098, 0.70546], [0.26248, 0.05407, 0.97902], [0.69446, 0.77116, 0.75673], [-0.01778, 0.84923, 0.92248], [0.28527, 0.31506, 0.19237], [0.41817, 0.32934, 0.4863], [0.52632, 0.28725, 0.85061], [0.0702, 0.45678, 0.71614]]}, "additives_sites": "One ordered arrangement, the lowest that the learned potential PET-MAD found on relaxing candidates. It also gave the starting volume.", "run_times": ["search of arrangements with the learned potential PET-MAD (24 atoms): 223 s on 16 vCPUs (AMD EPYC).", "r²SCAN relaxation of the cell (24 atoms): 3,056 s on 16 vCPUs (AMD EPYC).", "r²SCAN relaxation of the cell (24 atoms): 2,392 s on 60 vCPUs (Intel Xeon).", "r²SCAN bands in the DFT code (24 atoms): 138 s on 60 vCPUs (Intel Xeon)."]}